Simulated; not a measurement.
{"formula": "ZnIrNbO6", "space_group": "P4_2nm", "property": "magnetic ordering temperature, exchange couplings and magnons", "method": {"name": "r²SCAN linear response, with a classical Monte Carlo", "program": "The DFT code and UppASD 6.0.2", "known_error": "On insulators it came within a fifth of the measured ordering temperature for 10 of 16 in our first test, but within a quarter for only 3 of 11 in a second, where it gave 0.5 to 5 times the measured one."}, "notes": ["The spins are turned slightly, with all the electrons free to relax, and the energy is mapped on E = −Σ J e·e over pairs of unit vectors, so a positive J favours parallel spins.", "The magnons are from linear spin-wave theory without anisotropy.", "The response is on a k-mesh of 75 points, with 372 empty bands and a smearing of 0.05 eV.", "Moments on 4d and 5d elements, here Ir, often shrink when they're turned far, which this model leaves out. Of the insulators on which we first tested this response against measurement, only one had such spins.", "The Curie–Weiss temperature is much rougher than an ordering temperature, and can have the wrong sign where couplings compete.", "A coupling's neighbours are the number of such pairs that an atom of its first site has, on average.", "With the same couplings, quantum spins S would have mean-field and Curie–Weiss temperatures (S + 1)/S times as large as these classical ones.", "An element's sites are numbered as they come in the structure.", "The values leave out spin–orbit coupling.", "The remaining notes are on the crystal's structure and ground state.", "The magnetic orders were compared without spin–orbit coupling, which is strong on Ir, and can change which is lowest.", "r²SCAN can choose the wrong magnetic order, or give one to a crystal that really has none."], "caution": "Some of these results are doubtful; see the notes after them.", "values": {"neel_temperature_K": 53, "mean_field_temperature_K": 87, "curie_weiss_temperature_K": -107, "model_keeps_the_order": true, "magnon_bandwidth_meV": 29, "fastest_magnon_speed_km_per_s": 11, "slowest_magnon_speed_km_per_s": 6.5, "mean_spins_with_what_they_induce_μB": {"Ir": 1.8}, "chief_couplings": [{"pair": "Ir–Ir", "distance_Å": 4.64, "neighbours": 4, "spins": "opposed", "J_meV": -6.26}, {"pair": "Ir–Ir", "distance_Å": 5.69, "neighbours": 4, "spins": "parallel", "J_meV": 0.64}, {"pair": "Ir–Ir", "distance_Å": 5.69, "neighbours": 4, "spins": "opposed", "J_meV": 0.05}, {"pair": "Ir–Ir", "distance_Å": 6.57, "neighbours": 2, "spins": "parallel", "J_meV": -2.27}, {"pair": "Ir–Ir", "distance_Å": 6.57, "neighbours": 2, "spins": "parallel", "J_meV": -0.12}]}, "structure": {"cell": {"a": 4.645, "c": 9.29}, "sites": [["Zn", "2a", 0, 0, 0], ["Ir", "2a", 0, 0, 0.3327], ["Nb", "2a", 0, 0, 0.6648], ["O", "4c", 0.1903, 0.1903, 0.4998], ["O", "4c", 0.1995, 0.1995, 0.1752], ["O", "4c", 0.2097, 0.2097, 0.8238]], "relaxed_in": "r²SCAN", "starting_structure": "a calculated one from the Alexandria database"}, "ground_state": {"method": "r²SCAN", "program": "dft", "energy_above_hull_meV_per_atom": 80, "magnetic_order": "antiferromagnetic"}, "notes_on_the_results": {"notes": ["In this calculation it is an insulator, with a gap of 0.26 eV. That is judged on a k-mesh, between whose points so narrow a gap may close. The moment on O3 (0.16 μB) counts as induced, and not as a spin.", "All of one atom's couplings add up to: Ir +22.6 meV. In such a sum each counts as positive where it favours this order. The model fades them out between 7 and 14 Å, and each sum is of the faded ones, though the chief couplings are given whole. In the model, parallel spins lie 25 meV per spin above this order, with the structure held.", "In the model this order is stable against every small turn, so no spiral, canting or other order lies lower.", "In our tests this response put near neighbours' couplings up to about 4 meV too far in favour of the order that it started from. With couplings as weak as these, that can decide whether the order is stable, and raise its temperature and its magnons' energies and speeds.", "The remaining notes are on the crystal's structure and ground state.", "The ground state's band edges weren't searched for again with spin–orbit coupling, so its gap with that may be too wide.", "Without a U, the gap in r²SCAN of a compound with moments on an open d shell can be several times too narrow.", "By the formula's charges, its Ir has four 5d electrons, and in an octahedron spin–orbit coupling usually leaves such an ion with no moment (J = 0). So the real crystal may well have no moments on Ir, and no order of them. In our tests K₂OsBr₆ and Ba₂YIrO₆ kept their moments even with the coupling, though both are really non-magnetic (Warzanowski et al., doi:10.1103/PhysRevB.108.125120, 2023; and Hammerath et al., arXiv:1707.06027, 2017)."]}, "run_times": {"this_property": ["r²SCAN single point (36 atoms, 32 k-points, spin-polarised, light settings): 24 s on 4 vCPUs (AMD EPYC).", "r²SCAN single point with exchange couplings (36 atoms, 75 k-points, spin-polarised): 9.2 min on 16 vCPUs (AMD EPYC).", "UppASD, classical Heisenberg Monte Carlo temperature scan with the model's ground state and spin waves (4 spins and 236 couplings per cell, supercells of some thousands of spins): 20 s on 16 vCPUs (AMD EPYC).", "Together these used 2.6 vCPU-hours."]}}